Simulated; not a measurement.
{"formula": "In3GaN4", "space_group": "Cm", "property": "shifts of the vibrations at Γ with pressure", "method": {"name": "harmonic modes at Γ, from force constants by perturbation theory in r²SCAN, in cells with 1% less and more volume, with the shape and atoms relaxed", "program": "The DFT code, with our own scripts for the modes and their slopes", "known_error": "In our tests on 14 insulators without moments, half of 62 measured slopes, all under 10 cm⁻¹ per GPa, were met within 0.4, and nine in ten within 1.1."}, "notes": ["A Grüneisen parameter is −d ln ν/d ln V, and a slope is that times the frequency over the bulk modulus, both at zero pressure and 0 K.", "In our tests, two codes' Grüneisen parameters differed by up to 0.15 for lines above 170 cm⁻¹, and mostly by up to 0.4 for those from 90 to 150, and none under 90 was compared. For a line near 90 cm⁻¹ that pressure softens fast, they were −5.9 and −4.4.", "Polar modes are taken at their transverse frequencies.", "The cell's angles change too, so the axes' changes needn't add up to the volume's."], "caution": "The crystal's structure or ground state is in some doubt; see the notes after the results.", "structure": {"cell": {"a": 12.681, "b": 3.449, "c": 5.992, "beta": 117.93}, "sites": [["In", "2a", 0, 0, 0], ["In", "2a", 0.2441, 0, 0.9068], ["In", "2a", 0.4888, 0, 0.4893], ["Ga", "2a", 0.7457, 0, 0.4176], ["N", "2a", 0.1947, 0, 0.2137], ["N", "2a", 0.4337, 0, 0.0975], ["N", "2a", 0.6827, 0, 0.6624], ["N", "2a", 0.9213, 0, 0.5933]], "relaxed_in": "r²SCAN", "starting_structure": "an ordered model of a disordered alloy, made by putting other elements into a structure from the Materials Project or the Crystallography Open Database and relaxing it with the learned potential PET-OMat"}, "values": {"highest_mode_slope_cm-1_per_GPa": 5.3, "highest_mode_gruneisen_parameter": 1.28, "least_gruneisen_parameter_of_modes_from_50_cm-1": -1.0, "modes": [{"frequency_cm-1": 90, "symmetry": "A″", "allowed_in": "Raman and infrared", "gruneisen_parameter": -1.0, "slope_cm-1_per_GPa": -0.6, "kinetic_energy_and_motion": "In 88%"}, {"frequency_cm-1": 91, "symmetry": "A′", "allowed_in": "Raman and infrared", "gruneisen_parameter": -0.6, "slope_cm-1_per_GPa": -0.4, "kinetic_energy_and_motion": "In 89%"}, {"frequency_cm-1": 107, "symmetry": "A″", "allowed_in": "Raman and infrared", "gruneisen_parameter": -0.6, "slope_cm-1_per_GPa": -0.4, "kinetic_energy_and_motion": "In 92%"}, {"frequency_cm-1": 111, "symmetry": "A′", "allowed_in": "Raman and infrared", "gruneisen_parameter": -0.3, "slope_cm-1_per_GPa": -0.2, "kinetic_energy_and_motion": "In 73%, Ga 19%"}, {"frequency_cm-1": 123, "symmetry": "A′", "allowed_in": "Raman and infrared", "gruneisen_parameter": -0.3, "slope_cm-1_per_GPa": -0.2, "kinetic_energy_and_motion": "In 67%, Ga 25%"}, {"frequency_cm-1": 143, "symmetry": "A″", "allowed_in": "Raman and infrared", "gruneisen_parameter": 0.2, "slope_cm-1_per_GPa": 0.2, "kinetic_energy_and_motion": "Ga 70%, In 23%"}, {"frequency_cm-1": 241, "symmetry": "A′", "allowed_in": "Raman and infrared", "gruneisen_parameter": 0.98, "slope_cm-1_per_GPa": 1.6, "kinetic_energy_and_motion": "In 97%"}, {"frequency_cm-1": 261, "symmetry": "A′", "allowed_in": "Raman and infrared", "gruneisen_parameter": 1.16, "slope_cm-1_per_GPa": 2.0, "kinetic_energy_and_motion": "Ga 51%, In 47%"}, {"frequency_cm-1": 262, "symmetry": "A′", "allowed_in": "Raman and infrared", "gruneisen_parameter": 1.2, "slope_cm-1_per_GPa": 2.1, "kinetic_energy_and_motion": "In 49%, Ga 48%"}, {"frequency_cm-1": 429, "symmetry": "A″", "allowed_in": "Raman and infrared", "gruneisen_parameter": 2.32, "slope_cm-1_per_GPa": 6.7, "kinetic_energy_and_motion": "N 88%; stretches Ga–N"}, {"frequency_cm-1": 466, "symmetry": "A′", "allowed_in": "Raman and infrared", "gruneisen_parameter": 1.6, "slope_cm-1_per_GPa": 5.0, "kinetic_energy_and_motion": "N 87%"}, {"frequency_cm-1": 468, "symmetry": "A′", "allowed_in": "Raman and infrared", "gruneisen_parameter": 1.65, "slope_cm-1_per_GPa": 5.2, "kinetic_energy_and_motion": "N 87%; stretches Ga–N"}, {"frequency_cm-1": 501, "symmetry": "A″", "allowed_in": "Raman and infrared", "gruneisen_parameter": 1.42, "slope_cm-1_per_GPa": 4.7, "kinetic_energy_and_motion": "N 94%"}, {"frequency_cm-1": 503, "symmetry": "A′", "allowed_in": "Raman and infrared", "gruneisen_parameter": 1.5, "slope_cm-1_per_GPa": 5.0, "kinetic_energy_and_motion": "N 91%"}, {"frequency_cm-1": 510, "symmetry": "A″", "allowed_in": "Raman and infrared", "gruneisen_parameter": 1.4, "slope_cm-1_per_GPa": 4.8, "kinetic_energy_and_motion": "N 92%"}, {"frequency_cm-1": 518, "symmetry": "A′", "allowed_in": "Raman and infrared", "gruneisen_parameter": 1.5, "slope_cm-1_per_GPa": 5.2, "kinetic_energy_and_motion": "N 94%"}, {"frequency_cm-1": 543, "symmetry": "A′", "allowed_in": "Raman and infrared", "gruneisen_parameter": 1.57, "slope_cm-1_per_GPa": 5.7, "kinetic_energy_and_motion": "N 93%; stretches Ga–N"}, {"frequency_cm-1": 548, "symmetry": "A″", "allowed_in": "Raman and infrared", "gruneisen_parameter": 1.34, "slope_cm-1_per_GPa": 4.9, "kinetic_energy_and_motion": "N 92%"}, {"frequency_cm-1": 600, "symmetry": "A′", "allowed_in": "Raman and infrared", "gruneisen_parameter": 1.38, "slope_cm-1_per_GPa": 5.5, "kinetic_energy_and_motion": "N 98%"}, {"frequency_cm-1": 610, "symmetry": "A′", "allowed_in": "Raman and infrared", "gruneisen_parameter": 1.39, "slope_cm-1_per_GPa": 5.7, "kinetic_energy_and_motion": "N 99%"}, {"frequency_cm-1": 618, "symmetry": "A′", "allowed_in": "Raman and infrared", "gruneisen_parameter": 1.28, "slope_cm-1_per_GPa": 5.3, "kinetic_energy_and_motion": "N 99%"}], "bulk_modulus_GPa": 150, "percent_change_of_axes_for_1_percent_of_volume": {"a": 0.33, "b": 0.36, "c": 0.32}}, "ground_state": {"method": "r²SCAN", "program": "dft", "energy_above_hull_meV_per_atom": 47, "magnetic_order": "none"}, "notes_on_the_results": {"notes": ["A separate calculation of its harmonic spectrum, by frozen waves, found no imaginary mode at its own wavevectors.", "The remaining notes are on the crystal's structure and ground state.", "Another structure of this formula, one from the Materials Project in space group P6_3mc, lies 26 meV per atom below the crystal.", "In r²SCAN, a gap as narrow as this crystal's is often half the real one, or less."]}, "run_times": {"this_property": ["r²SCAN relaxation in a fixed cell, 7 runs (8 atoms, 384 k-points): from 7 s (2 steps) to 14 s (4 steps) on 16 vCPUs (AMD EPYC), summing to 79 s.", "r²SCAN DFPT Γ-point phonons with their ground state, 3 runs (8 atoms, 384 k-points): 37 to 39 s each on 16 vCPUs (AMD EPYC), summing to 1.9 min.", "Together these used 51 vCPU-minutes."]}}